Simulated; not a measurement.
{"formula": "Sc4RhAg3", "space_group": "P4/mmm", "property": "relaxed structure and formation energy", "method": {"name": "r²SCAN", "program": "dft", "known_error": "On alloys and other crystals with few anions or none in our tests, it missed measured formation enthalpies by 0.05 eV per atom and volumes by 1.5% on average. Its competing phases and elements may have used any of our builds. Put on one zero, their energies agreed within 0.13 meV per atom in nine of ten, but about one magnetic run in fifty ended in another state."}, "notes": ["A learned potential took the relaxation's first steps, and DFT finished it. No distortion of lower symmetry was looked for, except any that an order of spins or orbitals brings, so the crystal may be unstable against one.", "The hull is built from a list of measured and predicted phases of these elements, in the same method. Most of those were relaxed by a learned potential and then loosely by DFT, which in a few left the potential's cell as it was.", "In our tests the cohesive energies of 22 transition metals missed by 0.4 eV per atom on average, and a compound carries its elements' errors in proportion.", "The states at the Fermi level are averaged over about 0.1 eV.", "A label such as Sc1 counts that element's sites, in the structure's order.", "The formation energy is relative to hcp Sc (ferromagnetic in r²SCAN, unlike the real metal; the moments lower that metal by about 40 meV per Sc atom), fcc Rh and fcc Ag.", "Our list of phases has no other structure of this formula, so none was compared."], "values": {"formation_energy_eV_per_atom": -0.455, "energy_above_hull_meV_per_atom": 13, "cohesive_energy_eV_per_atom": 4.23, "band_gap_eV": 0.0, "states_at_fermi_level_per_eV_per_atom": 0.72, "unenhanced_sommerfeld_coefficient_mJ_per_K2_per_mol_of_atoms": 1.7, "density_g_per_cm3": 6.61, "volume_Å3_per_atom": 19.04, "magnetic_order": "none", "dimensions_of_bonding": 3, "is_polar": false, "nearest_neighbours_Å": {"Sc–Rh": 2.82, "Sc–Ag": 2.94}, "neighbours": {"Sc1": "4 Rh at 2.82 Å, 4 Ag at 2.96 Å and 6 Sc (1 at 3.10, 4 at 3.32 and 1 at 3.57 Å)", "Sc2": "8 Ag (4 at 2.94 and 4 at 2.95 Å) and 6 Sc (4 at 3.32, 1 at 3.56 and 1 at 3.57 Å)", "Rh": "8 Sc at 2.82 Å, 4 Rh at 3.32 Å and 2 Ag at 3.36 Å", "Ag1": "8 Sc at 2.95 Å and 4 Ag at 3.32 Å", "Ag2": "8 Sc (4 at 2.94 and 4 at 2.96 Å), 4 Ag at 3.32 Å and 1 Rh at 3.36 Å"}, "lowest_mixture_of_other_formulas": [{"formula": "ScAg", "space_group": "Pm-3m", "share_of_atoms": 0.75, "formation_energy_eV_per_atom": -0.266, "structure_is_from": "the Materials Project"}, {"formula": "ScRh", "space_group": "Pm-3m", "share_of_atoms": 0.25, "formation_energy_eV_per_atom": -1.075, "structure_is_from": "the Materials Project"}], "energy_above_that_mixture_meV_per_atom": 13}, "structure": {"cell": {"a": 3.322, "c": 13.803}, "sites": [["Sc", "2g", 0, 0, 0.1124], ["Sc", "2g", 0, 0, 0.3711], ["Rh", "1c", 0.5, 0.5, 0], ["Ag", "1d", 0.5, 0.5, 0.5], ["Ag", "2h", 0.5, 0.5, 0.2431]], "relaxed_in": "r²SCAN", "before_relaxation": {"source": "a calculated one from the Alexandria database", "space_group": "P4/mmm", "cell": {"a": 3.358, "c": 13.738}, "sites": [["Sc", "2g", 0, 0, 0.1119], ["Sc", "2g", 0, 0, 0.3703], ["Rh", "1c", 0.5, 0.5, 0], ["Ag", "1d", 0.5, 0.5, 0.5], ["Ag", "2h", 0.5, 0.5, 0.2436]]}}, "notes_on_the_results": {"notes": ["No lower state came from starting with parallel or opposed spins. The first, coarse run had moments, which died in the relaxation."]}, "run_times": {"relaxation_and_ground_state": ["The learned potential PET-MAD, first guess at the structure, which DFT may not use (8 atoms): 13 s on 4 vCPUs (Intel Xeon).", "r²SCAN single point, 14 runs: from 11 s (8 atoms, 256 k-points, light settings) to 38 s (16 atoms, 128 k-points, spin-polarised, light settings) on 4 vCPUs (AMD EPYC), summing to 5.0 min.", "r²SCAN single point, 2 runs (16 atoms, 128 k-points, spin-polarised, light settings): 13 to 14 s each on 16 vCPUs (AMD EPYC).", "r²SCAN relaxation, 2 runs (8 atoms, 256 k-points, spin-polarised, 4 steps): 13 s each on 16 vCPUs (AMD EPYC).", "r²SCAN single point with band energies (8 atoms, 288 k-points, bands at 162 k-points): 22 s on 4 vCPUs (AMD EPYC).", "Together these used 37 vCPU-minutes."]}}